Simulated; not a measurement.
{"formula": "Tl3MnSb2S6", "space_group": "P-1", "property": "Bader charges", "method": {"name": "r²SCAN, with Bader's analysis of the density", "program": "our DFT code", "known_error": "In our tests on over 100 crystals, our DFT code's and VASP's mean charges of an element differed by 0.01 e in the median, and by about 0.3 e at most, in perchlorates, where our DFT code's match a calculation with all the electrons."}, "notes": ["Sites are numbered by element in the order of the structure's list, and are given only where an element's atoms differ by 0.05 e or more.", "A Bader charge is not an oxidation state: in a salt it's usually smaller, and in an alloy it also counts how the atoms share the space.", "Our own script averages the atoms' charges, and gives any maximum of the density on a bond between two like atoms of a non-metal or metalloid to those atoms.", "The values leave out spin–orbit coupling.", "The remaining notes are on the crystal's structure and ground state.", "r²SCAN can choose the wrong magnetic order, or give one to a crystal that really has none."], "caution": "The crystal's structure or ground state is in some doubt; see the notes after the results.", "values": {"mean_charges_e": {"Tl": 0.6, "Mn": 1.34, "Sb": 1.26, "S": -0.94}, "charges_of_unlike_sites_e": {"S1": -0.92, "S2": -0.98, "S3": -0.93}, "mean_basin_volumes_Å3": {"Tl": 29.3, "Mn": 10.9, "Sb": 21.9, "S": 26.4}}, "structure": {"cell": {"a": 6.644, "b": 6.917, "c": 7.76, "alpha": 101.69, "beta": 96.66, "gamma": 117.42}, "sites": [["Tl", "1a", 0, 0, 0], ["Tl", "2i", 0.3006, 0.6535, 0.0104], ["Mn", "1h", 0.5, 0.5, 0.5], ["Sb", "2i", 0.1721, 0.8383, 0.5206], ["S", "2i", 0.1294, 0.4003, 0.3287], ["S", "2i", 0.2797, 0.2311, 0.7198], ["S", "2i", 0.492, 0.1766, 0.298]], "relaxed_in": "r²SCAN", "starting_structure": "a calculated one from the Alexandria database"}, "ground_state": {"method": "r²SCAN", "program": "our DFT code", "energy_above_hull_meV_per_atom": 46, "magnetic_order": "antiferromagnetic"}, "notes_on_the_results": {"notes": ["The remaining notes are on the crystal's structure and ground state.", "The crystal's relaxation began in space group C2/m with 12 atoms in the primitive cell, and didn't keep that symmetry.", "Calculated moments can open a gap as narrow as this crystal's in one that is really a metal, as r²SCAN's do in TaSe₂, though a real gap may also be wider."]}, "run_times": {"this_property": ["Our DFT code, r²SCAN single point with Bader charges (24 atoms, 84 k-points, spin-polarised): 83 s on 16 vCPUs (Intel Xeon)."]}}